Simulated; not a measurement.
{"formula": "Mg3MnN3", "space_group": "Cmcm", "property": "electric field gradients and quadrupole couplings", "method": {"name": "r²SCAN", "program": "dft", "known_error": "In our tests on 74 crystals, none a known magnet or with a U, 83 quadrupole couplings lay typically 10% from the measured ones, but small ones can be far off, and in four salts with nearly degenerate d orbitals Fe's Mössbauer splittings were mostly 1.6 to 3 times too large."}, "notes": ["The gradients are for atoms at rest. Vzz is the tensor's principal value of largest size. A coupling is the size of eQVzz/h, for the isotope's tabulated quadrupole moment Q (Stone, IAEA, INDC(NDS)-0833, 2021). A site's number counts its element's sites in the structure's order.", "The gradients are those of the magnetic state, whose order, uneven filling of the orbitals or slight distortion can give a site a gradient or an asymmetry that the structure's symmetry forbids. Where it makes a site's atoms differ, the largest is given. An NQR line leaves out the hyperfine field of that order, which would split it.", "The remaining notes are on the crystal's structure and ground state.", "r²SCAN can choose the wrong magnetic order, or give one to a crystal that really has none."], "caution": "The crystal's structure or ground state is in some doubt; see the notes after the results.", "structure": {"cell": {"a": 7.752, "b": 9.628, "c": 4.32}, "sites": [["Mg", "4c", 0, 0.1055, 0.25], ["Mg", "8g", 0.2221, 0.3899, 0.25], ["Mn", "4c", 0, 0.6962, 0.25], ["N", "4c", 0, 0.8815, 0.25], ["N", "8g", 0.204, 0.617, 0.25]], "relaxed_in": "r²SCAN", "starting_structure": "a guess, made by putting other elements into another crystal's structure, and relaxing or resizing it with learned potentials"}, "values": {"sites": {"Mg1": {"Vzz_1e21_V_per_m2": -1.98, "asymmetry": 0.01, "isotope": "25Mg", "quadrupole_coupling_size_MHz": 9.52, "highest_NQR_line_MHz": 2.86}, "Mg2": {"Vzz_1e21_V_per_m2": -2.12, "asymmetry": 0.23, "isotope": "25Mg", "quadrupole_coupling_size_MHz": 10.2, "highest_NQR_line_MHz": 3.02}, "Mn": {"Vzz_1e21_V_per_m2": 4.59, "asymmetry": 0.04, "Vzz_axis": "along b (towards a neighbouring N)", "isotope": "55Mn", "quadrupole_coupling_size_MHz": 36.6, "highest_NQR_line_MHz": 11.0}, "N1": {"Vzz_1e21_V_per_m2": 0.79, "asymmetry": 0.24, "isotope": "14N", "quadrupole_coupling_size_MHz": 0.39, "highest_NQR_line_MHz": 0.316}, "N2": {"Vzz_1e21_V_per_m2": 1.62, "asymmetry": 0.23, "isotope": "14N", "quadrupole_coupling_size_MHz": 0.798, "highest_NQR_line_MHz": 0.644}}}, "ground_state": {"method": "r²SCAN", "program": "dft", "energy_above_hull_meV_per_atom": 83, "magnetic_order": "antiferromagnetic"}, "notes_on_the_results": {"notes": ["By Löwdin's projections, Mn's d orbitals hold 5.62 electrons, and dxy + dx²−y² − (dxz + dyz)/2 − dz² is +0.48, with z along the axis of Vzz. These counts move charge from anions to cations, so they compare only between sites with like neighbours, and to about 0.03 electron. A positive imbalance makes Vzz more positive, but uneven p orbitals, which aren't counted, often outweigh it.", "The remaining notes are on the crystal's structure and ground state.", "Learned potentials relaxed some other structures of this formula and put them higher, and DFT didn't calculate them, so one may still be lower.", "Without a U, the gap in r²SCAN of a compound with moments on an open d shell can be several times too narrow."]}, "run_times": {"this_property": ["r²SCAN single point with electric field gradients (14 atoms, 240 k-points, spin-polarised): 21 s on 16 vCPUs (AMD EPYC).", "r²SCAN single point (14 atoms, 240 k-points, spin-polarised): 30 s on 16 vCPUs (AMD EPYC).", "Together these used 14 vCPU-minutes."]}}